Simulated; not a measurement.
{"formula": "Hf2RhIrAs2", "space_group": "Pm", "property": "point defect", "of": {"defect": "As vacancy", "site": ["As", "1b", 0.6249, 0.5, 0.3752]}, "method": {"name": "DD-RSH-CAM supercell at one k-point, with the atoms held where r²SCAN left them after a search in PBEsol, and corrected for its size", "program": "VASP 6.6.1, with our DFT code for the band gap and the permittivities, and pydefect 0.10.1 for the correction"}, "notes": ["The remaining notes are on the crystal's structure and ground state.", "The ground state's band edges weren't searched for again with spin–orbit coupling, so its gap with that may be too wide. The ground state's two gaps alone don't show whether spin–orbit coupling has inverted the bands."], "caution": "Some of these results are doubtful; see the notes after them.", "structure": {"cell": {"a": 7.436, "b": 4.293, "c": 14.236, "beta": 100.03}, "sites": [["Hf", "1a", 0, 0, 0], ["Hf", "1a", 0.2478, 0, 0.7499], ["Hf", "1a", 0.4981, 0, 0.5008], ["Hf", "1a", 0.7495, 0, 0.2484], ["Hf", "1b", 0.0023, 0.5, 0.5011], ["Hf", "1b", 0.2491, 0.5, 0.2484], ["Hf", "1b", 0.5, 0.5, 0.0011], ["Hf", "1b", 0.7522, 0.5, 0.7512], ["Rh", "1a", 0.1869, 0, 0.5631], ["Rh", "1a", 0.6876, 0, 0.0611], ["Rh", "1a", 0.9374, 0, 0.8135], ["Rh", "1b", 0.1862, 0.5, 0.0614], ["Ir", "1a", 0.4377, 0, 0.3128], ["Ir", "1b", 0.438, 0.5, 0.8132], ["Ir", "1b", 0.6882, 0.5, 0.5628], ["Ir", "1b", 0.9372, 0.5, 0.3131], ["As", "1a", 0.125, 0, 0.3754], ["As", "1a", 0.3744, 0, 0.124], ["As", "1a", 0.6254, 0, 0.8753], ["As", "1a", 0.8756, 0, 0.6258], ["As", "1b", 0.1244, 0.5, 0.8752], ["As", "1b", 0.3746, 0.5, 0.6255], ["As", "1b", 0.6249, 0.5, 0.3752], ["As", "1b", 0.8745, 0.5, 0.1241]], "relaxed_in": "r²SCAN", "starting_structure": "a calculated one from the Open Quantum Materials Database"}, "values": {"host_band_gap_eV": 0.48, "stable_charges": [1, 0], "transition_levels": [{"charges": "+1/0", "above_valence_band_eV": 0.47, "below_conduction_band_eV": 0.01}]}, "ground_state": {"method": "r²SCAN", "program": "our DFT code", "energy_above_hull_meV_per_atom": 0, "magnetic_order": "none"}, "notes_on_the_results": {"notes": ["Those differ slightly, which adds to the error of any difference between the runs, and can by itself fail a check.", "Charges from +3 to −3 were calculated, in a supercell of 96 atoms whose images lie 11.4 Å apart. There, at one mean-value k-point, away from Γ, VASP relaxed 19 defect structures with PBEsol, and then, with r²SCAN, the best at each charge that the defect held. A relaxation stops, often at its first step in the second functional, once it is predicted to gain under 4 meV more in the first or 8 meV in the second, and that gain is counted. One that runs out of steps may have up to 50 meV left. The size correction (after Kumagai and Oba) uses a static permittivity of 20, from our DFT code's perturbation theory with r²SCAN. That functional gives this crystal a direct gap of only 0.24 eV, so the permittivity is a rough one, from a coarse k-mesh that avoids the points of high symmetry. Of three sites it is on the one that is lowest at a charge of +1, by 0.00 and 0.07 eV in PBEsol. Its other charges were started only there, and on another site its levels may differ. Of the eight sites that As has, only three were calculated.", "VASP then ran DD-RSH-CAM on four of the defect's structures and on the perfect cell, with the atoms held. Those are the states that were stable in r²SCAN or might become so, and the hybrid hasn't tested any other charge. The valence-band top is the perfect cell's highest level, moved by r²SCAN's step from its k-point to the true top, and the gap of 0.5 eV is DD-RSH-CAM's by our DFT code. These values leave out spin–orbit coupling, which narrows the ground state's gap by 0.08 eV. DD-RSH-CAM's share of exact exchange falls from 100% at short range to 6% at long range, which is the inverse of the crystal's electronic permittivity, and is half way between at 0.3 Å. Where a band edge is made of d levels whose shell isn't full, DD-RSH-CAM's gap can be far too wide: by 1 to 3 eV in the monoxides from MnO to NiO (Liu et al., 2020, J. Phys.: Condens. Matter 32, 015502). In our tests it is 0.7 eV too wide in TiO₂, whose shell is empty, and in LiCoO₂, whose cobalt has no moment, it is 6.5 eV where HSE06 gives 4.2.", "As the Fermi level rises through the gap, the defect's charge goes from +1 to 0. (+1/0) lies 0.47 eV above the valence-band top and 0.01 eV below the conduction-band bottom. No negative state was found to be stable in the gap (though the crossing (0/−1) lies only 0.22 eV inside the conduction band).", "Counting from the valence-band top, the study from r²SCAN's energies, in HSE06's gap of 0.6 eV, has (+1/0) at 0.45 eV. That puts (+1/0) 0.11 eV below HSE06's conduction-band bottom.", "At a charge of +1, its 4 nearest Ir (at first 2.63 Å away) move about 0.05 Å outwards, and its 6 nearest Hf (at first 3.05 Å away) move by under 0.05 Å on average. At a charge of 0, with one unpaired electron and 60% of the atoms' spin on four Hf and one Ir, its 4 nearest Ir (at first 2.63 Å away) move about 0.1 Å outwards, and its 6 nearest Hf (at first 3.05 Å away) move by under 0.05 Å on average.", "The remaining notes are on the crystal's structure and ground state.", "In r²SCAN, a gap as narrow as this crystal's is often half the real one, or less."], "on_the_method": {"known_error": "This sort of defect wasn't checked systematically, but donors' levels deeper than 0.1 eV were 0.4 eV from measured ones on average, and anion vacancies' 0.2 eV."}}, "run_times": {"this_property": ["Our DFT code, r²SCAN DFPT permittivity and Born charges with their ground state (24 atoms, 100 k-points, further k-points of its own for the field's response): 32 min on 16 vCPUs (Intel Xeon).", "Our DFT code, RPA@r²SCAN dielectric matrix at one q-point with its ground state (24 atoms, 2 k-points, 1,867 empty bands, 150 eV screening cutoff): 2.6 min on 16 vCPUs (Intel Xeon).", "Our DFT code, DD-RSH-CAM single point (24 atoms, 40 k-points): 13 min on 32 vCPUs (Intel Xeon).", "Our DFT code, DD-RSH-CAM's screened stand-in single point with band energies, 2 runs (24 atoms, 40 k-points): 19 min (bands at 2 k-points) and 24 min (bands at 5 k-points) on 32 vCPUs (Intel Xeon).", "Our DFT code, r²SCAN single point (24 atoms, 24 k-points): 35 s on 4 vCPUs (AMD EPYC).", "Our DFT code, HSE06 single point with band energies, 2 runs (24 atoms, 40 k-points): 13 min (bands at 5 k-points) and 13 min (bands at 2 k-points) on 32 vCPUs (AMD EPYC).", "Our DFT code, r²SCAN single point with band energies (24 atoms, 40 k-points, bands at 4 k-points): 55 s on 4 vCPUs (AMD EPYC).", "Our DFT code, r²SCAN DFPT permittivity and Born charges with their ground state (24 atoms, 18 k-points): 15 min on 16 vCPUs (AMD EPYC).", "Our DFT code, r²SCAN DFPT Γ-point phonons with their ground state (24 atoms, 18 k-points): 3.0 h on 16 vCPUs (AMD EPYC).", "pydefect, finite-size charge corrections, 24 runs: 2 to 4 s each on 4 vCPUs, summing to 64 s.", "Its runs, timed or not, include those on the perfect crystal, and the semilocal search for the defect's structures."]}}